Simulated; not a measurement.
{"formula": "NiAuIn2", "space_group": "P-3m1", "property": "surface energy and work function", "of": {"face": "(0 0 0 1)", "terminations": ["Au, with In at 1.51 Å beneath it as cut", "In, with Ni at 1.09 Å beneath it as cut"]}, "method": {"name": "r²SCAN on a slab", "program": "dft", "known_error": "In our r²SCAN tests, work functions were 0.2 eV too low on average and up to 0.7 (37 faces of 16 crystals), and five elements' mean surface energies within 21% of measurement; compounds' are untested."}, "notes": ["The slab has no spin, so any moment that Ni would take up at the face is left out.", "The surface stress is rough: in our test on one face of a metal, it went from 0.8 to 1.9 N/m with the mesh and the thickness.", "The cut breaks 19.9 Au–In (2.85 Å) and 6.6 Ni–Au (2.60 Å) bonds per nm², for the two new faces together.", "The slab's two sides differ, so its energy and stress are their means, and any pair of numbers is in the order of the terminations.", "The slab is bare and stoichiometric. A learned potential (PET-OMat) chose its cut and starting positions, from which r²SCAN relaxed it, with its middle held. A reconstruction may have been missed, and no other thickness was tried.", "The values leave out spin–orbit coupling."], "caution": "Some of these results are doubtful; see the notes after them.", "values": {"mean_surface_energy_J_per_m2": 1.22, "work_function_eV": [4.28, 3.98], "mean_tensile_surface_stress_averaged_over_directions_N_per_m": 0.3, "outer_atoms_move_out_from_slab_middle_A": [{"Au": -0.07}, {"In": -0.1}]}, "structure": {"cell": {"a": 4.176, "c": 5.209}, "sites": [["Ni", "1a", 0, 0, 0], ["Au", "1b", 0, 0, 0.5], ["In", "2d", "1/3", "2/3", 0.21]], "relaxed_in": "r²SCAN", "starting_structure": "a calculated one, made by putting other elements into a structure from the Materials Project or the Crystallography Open Database and relaxing it with the learned potential PET-OMat", "slab": {"atoms": 12, "thickness_A": 15.6, "surface_cell": {"a": 4.18, "b": 4.18, "gamma": 120.0}}}, "ground_state": {"method": "r²SCAN", "program": "dft", "energy_above_hull_meV_per_atom": 31, "magnetic_order": "none"}, "notes_on_the_results": {"notes": ["The final run, on a finer mesh than the relaxation's, leaves forces of up to 0.10 eV/Å, so the moves are rough.", "Another cut of this face gives 1.18 J/m²."]}, "run_times": {"this_property": ["The learned potential PET-OMat, first guess at the structure, which DFT may not use (4 atoms): 9 s on 4 vCPUs (AMD EPYC).", "The learned potential PET-OMat, screening and relaxations of candidate slabs, 3 runs (at most 112 atoms): from 30 s (1 face) to 2.4 min (12 faces) on 16 vCPUs, summing to 4.0 min.", "r²SCAN relaxation in a fixed cell, 5 runs (cell with vacuum): from 12 s (12 atoms, 81 k-points, 4 steps) to 3.2 min (40 atoms, 30 k-points, 4 steps) on 16 vCPUs (Intel Xeon), summing to 5.9 min.", "r²SCAN single point, 6 runs: from 32 s (8 atoms, 1,352 k-points) to 5.8 min (40 atoms, 63 k-points, cell with vacuum) on 16 vCPUs (Intel Xeon), summing to 12 min.", "r²SCAN single point, 4 runs: from 17 s (4 atoms, 13×13×13 k-mesh) to 1.9 min (4 atoms, 3,718 k-points) on 4 vCPUs (Intel Xeon), summing to 4.2 min.", "Together these used 6.2 vCPU-hours.", "These runs were for 5 cuts of its faces together."]}}